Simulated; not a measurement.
{"formula": "CsTl2SbCl6", "space_group": "R3", "property": "spin–orbit splittings at the band edges", "method": {"name": "r²SCAN with spin–orbit coupling", "program": "dft", "known_error": "In our tests on 11 semiconductors with no atom heavier than tellurium, r²SCAN's split-off energies were typically 5% under the measured ones (in Carrier and Wei, arXiv:cond-mat/0403409), while its gaps are usually too narrow, and its spin splittings have had only one test against measurement (Sakano et al., arXiv:1205.3005)."}, "notes": ["The bands, and so the gap, were made self-consistent with spin–orbit coupling, with no atom moved.", "Coordinates of k are in the reciprocal axes of the conventional cell.", "The remaining notes are on the crystal's structure and ground state.", "Without spin–orbit coupling, the gap in r²SCAN+rVV10 of a halide of Tl or Pb is typically about 10% too narrow.", "With spin–orbit coupling a gap in r²SCAN+rVV10 is usually too narrow, so it needn't be nearer the real one than the gap without."], "caution": "The crystal's structure or ground state is in some doubt; see the notes after the results.", "values": {"r²SCAN_gap_without_the_coupling_eV": 3.31, "r²SCAN_gap_with_the_coupling_eV": 3.15, "valence_top_at": "Γ", "conduction_bottom_at": "near k = (0, 0.04, 1.46)", "valence_spin_splitting_meV": 0, "valence_spin_splitting_coefficient_α_eV_Å": "under 0.05", "conduction_spin_splitting_meV": 6, "conduction_spin_splitting_coefficient_α_eV_Å": 0.09}, "structure": {"cell": {"a": 8.157, "c": 17.595}, "sites": [["Cs", "3a", 0, 0, 0], ["Tl", "3a", 0, 0, 0.2373], ["Tl", "3a", 0, 0, 0.765], ["Sb", "3a", 0, 0, 0.5315], ["Cl", "9b", 0.0491, 0.3384, 0.1287], ["Cl", "9b", 0.0956, 0.6769, 0.2904]], "relaxed_in": "r²SCAN+rVV10", "starting_structure": "a calculated one from the Alexandria database"}, "ground_state": {"method": "r²SCAN+rVV10", "program": "dft", "energy_above_hull_meV_per_atom": 81, "magnetic_order": "none"}, "notes_on_the_results": {"notes": ["Without the coupling, neither edge is a threefold level that lies clear of the other bands, so no split-off energy is given.", "Spins at the valence edge: the band's two branches lie within 1 meV of each other. Near Γ they have no splitting that is linear in k, or one with a coefficient under 0.05 eV Å. The fit gives about 0.023, which is too small to be resolved here.", "Spins at the conduction edge: the band's two branches lie 6.4 meV apart. The edge lies 0.040 Å⁻¹ from the zone-boundary point k = (0, 0, 1.5), where time reversal makes them meet, and under 1 meV lower than the band there. Near that point they part by 2αk, with a linear coefficient α of 0.09 eV Å in every direction. The spins point towards the point or away from it, in a radial pattern, one way where k lies along [0 0 1] and the other way where it lies across that. Their component along any one axis makes up at most 34% of their squared length, with each direction of k weighted by its splitting squared. Rashba's pattern makes up 1% of the spins' squared length, with the same weights.", "The remaining notes are on the crystal's structure and ground state.", "The crystal's relaxation moved far from the starting structure."]}, "run_times": {"this_property": ["r²SCAN single point, 2 runs (10 atoms): 10 s (3×3×3 k-mesh) and 20 s (5×5×5 k-mesh) on 4 vCPUs (Intel Xeon).", "r²SCAN single point with band energies, 2 runs (10 atoms, 3×3×3 k-mesh): 11 s (bands at 6 k-points) and 27 s (bands at 47 k-points) on 4 vCPUs (Intel Xeon).", "r²SCAN+SOC single point with band energies (10 atoms, 3×3×3 k-mesh, with a search for the band edges over many further k-points): 37 s on 16 vCPUs (Intel Xeon).", "Together these used 14 vCPU-minutes."]}}